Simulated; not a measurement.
{"formula": "InAsSe3", "space_group": "C2/m", "property": "point defect", "of": {"defect": "As on In's site"}, "method": {"name": "r²SCAN+rVV10 supercell at one k-point, searched from several starting structures in PBEsol, corrected for its size, and set against HSE06's band edges", "program": "VASP 6.6.1, with our DFT code for the band edges and the permittivity, and pydefect 0.10.1 for the correction"}, "notes": ["Charges from +2 to 0 were calculated, in a supercell of 50 atoms whose images lie 10.6 Å apart. There, at one mean-value k-point, away from Γ, VASP relaxed eleven defect structures with PBEsol, and then, with r²SCAN+rVV10, the best at each charge that the defect held. A relaxation stops, often at its first step in the second functional, once it is predicted to gain under 4 meV more in the first or 8 meV in the second, and that gain is counted. One that runs out of steps may have up to 50 meV left. The size correction (after Kumagai and Oba) uses a static permittivity of 5.8 to 12.4 by axis, from our DFT code's perturbation theory with r²SCAN. That functional gives this crystal a direct gap of only 0.45 eV, so the permittivity is a rough one, from a coarse k-mesh that avoids the points of high symmetry.", "Only the nearest neighbours are listed, so longer bonds may be left out."], "caution": "Some of these results are doubtful; see the notes after them.", "structure": {"cell": {"a": 16.908, "b": 3.679, "c": 10.614, "beta": 117.26}, "sites": [["In", "4i", 0.1568, 0, 0.3894], ["As", "4i", 0.441, 0, 0.2337], ["Se", "4i", 0.1451, 0, 0.9233], ["Se", "4i", 0.3182, 0, 0.4097], ["Se", "4i", 0.4313, 0, 0.8148]], "relaxed_in": "r²SCAN+rVV10", "starting_structure": "a calculated one from the Alexandria database"}, "values": {"host_band_gap_eV": 0.88, "stable_charges": [0], "further_charges_may_be_stable": true, "transition_levels": [], "formation_energy_with_fermi_level_at_valence_band_top_eV": {"+2": 0.52, "+1": 0.13, "0": 0.01}, "formation_energy_with_fermi_level_in_mid_gap_eV": 0.01, "growth_for_these_energies": {"favours_the_defect": "most", "chemical_potentials_from_elements_at_0_K_eV": {"As": -0.34, "In": -1.69}, "in_equilibrium_with": ["the phases into which the crystal would decompose, in its place", "solid As₂Se₃ from the Materials Project", "solid In₂Se₃ (structure by analogy)"]}}, "ground_state": {"method": "r²SCAN+rVV10", "program": "our DFT code", "energy_above_hull_meV_per_atom": 102, "magnetic_order": "none"}, "notes_on_the_results": {"notes": ["Aligned by the mean electrostatic potential, HSE06's valence-band top lies 0.20 eV below r²SCAN+rVV10's, and its conduction-band bottom 0.29 eV above r²SCAN+rVV10's, whose gap is 0.39 eV with the supercell's settings. Unless it is said below, a deep level stays put while those edges move, so its depth changes by that edge's shift.", "The defect is neutral at every Fermi level, with no level in the gap. No positive state was found to be stable in the gap (though the crossing (+1/0) lies only 0.12 eV inside the valence band).", "At a charge of 0, it has 5 Se at 2.42 to 2.83 Å, where In had 5 Se at 2.64 to 2.71 Å, and lies 0.5 Å off the site, and one Se atom has moved 0.7 Å towards the defect's site.", "These energies put the crystal 102 meV per atom above its competing phases of other formulas, so it is taken as level with them, which narrows the chemical potentials' range or fixes them.", "No run was made at a negative charge, since the search stops where PBEsol shows no level of the defect's own for more electrons, so such a state isn't ruled out.", "No growth is in equilibrium with so unstable a crystal. Its own atoms' chemical potentials are on average 0.10 eV higher than those that are used, and one element's may be many times that, which would shift the formation energies, but not the levels.", "The remaining notes are on the crystal's structure and ground state.", "In r²SCAN+rVV10, a gap as narrow as this crystal's is often half the real one, or less."], "on_the_method": {"known_error": "This sort of defect wasn't checked systematically, but donors' levels deeper than 0.1 eV were 0.4 eV from measured ones on average, and anion vacancies' 0.6 eV; formation energies were 0.5 eV off for Schottky and Frenkel pairs, nearly all in halides, and a like calculation of neutral oxygen vacancies was 0.8 eV off."}}, "run_times": {"this_property": ["Our DFT code, r²SCAN single point, 2 runs (10 atoms): 11 s (36 k-points) and 21 s (144 k-points) on 4 vCPUs (AMD EPYC).", "Our DFT code, r²SCAN single point with band energies, 2 runs (10 atoms, 81 k-points): 9 s (bands at 52 k-points) and 15 s (bands at 132 k-points) on 16 vCPUs (AMD EPYC).", "Our DFT code, r²SCAN single point with band energies, 3 runs (10 atoms, 81 k-points, bands at 10 k-points): 13 to 17 s each on 4 vCPUs (AMD EPYC), summing to 44 s.", "Our DFT code, HSE06 single point with band energies (10 atoms, 81 k-points, bands at 8 k-points): 4.2 min on 16 vCPUs (AMD EPYC).", "Our DFT code, r²SCAN single point with band energies (10 atoms, 81 k-points, bands at 4 k-points): 19 s on 4 vCPUs (Intel Xeon).", "Our DFT code, r²SCAN DFPT permittivity and Born charges with their ground state (10 atoms, 36 k-points): 2.7 min on 16 vCPUs (AMD EPYC).", "Our DFT code, r²SCAN DFPT Γ-point phonons with their ground state (10 atoms, 36 k-points): 16 min on 16 vCPUs (Intel Xeon).", "pydefect, finite-size charge corrections, 8 runs: 3 s each on 4 vCPUs (AMD EPYC), summing to 24 s.", "Its runs, timed or not, include those on the perfect crystal, and any on an element, but not those behind its hull of competing phases."]}}